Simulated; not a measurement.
{"step": "C2H5* + O* → C2H4* + OH*", "face": "Mo(321)", "about": "Part of a network of reactions for the thermal atomic layer deposition of Mo on itself. The slab was cut from the crystal at rev-vdW-DF2's lattice (a = 3.149 Å), and is 8.2 Å thick, with its lowest 45% of atoms held. It has narrow (110) terraces, between close-packed steps. In rev-vdW-DF2's tests of this slab with Cl, CO and an adatom, a finer k-mesh than the energies' moved an energy of adsorption by up to 0.02 eV (0.9%), a wider cell (where the site was the same) by 0.010 eV (0.5%), and more held layers by 0.007 eV (0.4%), where the percentages are of those energies' mean size.", "method": "Plane-wave PAW DFT in our DFT code. rev-vdW-DF2 made the structures and vibrations, from starts that learned potentials proposed, and r²SCAN+rVV10, optB88-vdW and RPBE are single points on those structures. optB88-vdW is close kin to rev-vdW-DF2, so their agreement shows little, and RPBE has no dispersion, so it binds large fragments too weakly. A star marks what is adsorbed. Each fragment is alone in its cell on a clean face, where a film that grows is crowded and rough. Energies are electronic, with no zero-point energy unless they say so. The slab is Mo66, with its lowest 30 atoms held, in a cell of 1.11 nm² by 25 Å, with a dipole correction. Its k-mesh is 2×2 shifted for structures and 3×3 for energies, which are extrapolated from a Gaussian smearing of 0.2 eV. Each energy had a search for lower electronic states. rev-vdW-DF2's also tested for a magnet, and the other methods have spin only where it found one. Wavenumbers are with the slab held still, so by the reduced mass the stretch of a bond to one of its atoms is too low, by up to about half where that atom is much the lighter. Reactants and products are each at their lowest found, and apart, from runs that aren't among those timed here. Atoms count as bonded within 1.22 times the sum of their covalent radii plus 0.1 Å, and hollows of different stacking aren't told apart.", "search": "The learned potential PET-MAD began 18 scans and 40 guesses with the bonds half made, and refined the lowest, which it also tried at 24 other places. Another learned potential climbed from 32 copies of the lowest tops. DFT tried 4 of the lowest paths, and a lower one may exist. Moves between sites and conformers are taken to be faster than the step. One calculator jumped between all these structures, which is the likely cause of any warning on its trajectory's energy.", "known_errors": ["Against 15 barriers of small molecules on Ru, Rh, Ir and NiAl, derived from measurements (three are those of functionals that match molecular beams, one of them RPBE), the mean absolute error was 0.41 eV (46% of the mean size) in rev-vdW-DF2, 0.50 (55%) in r²SCAN+rVV10, 0.35 (39%) in optB88-vdW and 0.16 (18%) in RPBE. On average rev-vdW-DF2 put the 7 from the gas 0.56 eV (77%) too low, the 5 splittings on the surface 0.29 eV (31%) too low and the 3 recombinations 0.28 eV (22%) too high. In rev-vdW-DF2, 29 differences between them of over 0.2 eV (0.87 on average) were 58% off, and 86% had the right sign. So rev-vdW-DF2 missed our pass mark (0.2 eV and 25%, with differences under 50% off and 85% right in sign). RPBE met it. Trends between faces are barely tested. No measured case had a halogen, a precursor or a large ligand, or was on Mo or a silicide.", "A random 162 steps were searched again on PET-MAD alone, about three times as hard and from another seed. In rev-vdW-DF2 its top was over 0.1 eV lower (about 14% of a typical barrier) in 24, and that much higher in 11. Only 10 of the lower ones were converged saddles that lead to the products, and those were at most 0.5 eV lower.", "As a test of the program alone, VASP made r²SCAN+rVV10 single points on the same structures for 1099 steps of smaller fragments without spin. Its barriers differed from our DFT code's by a mean 0.004 eV (0.6% of their mean size), and by at most 0.03."], "outcome": "The top is a saddle that was converged on DFT's forces, with a negative curvature along its mode. DFT relaxations from its two sides gave the structures before and after it. Those could stop at 0.05 eV/Å, so either may be a shelf and no true minimum.", "top_above_the_reactants_eV": {"rev-vdW-DF2": 1.37, "r²SCAN+rVV10": 1.5, "optB88-vdW": 1.42, "RPBE": 1.58, "range": "0.21 eV, 14% of their mean size (0.13 eV without RPBE)"}, "reaction_energy_eV": {"rev-vdW-DF2": 0.36, "r²SCAN+rVV10": 0.36, "optB88-vdW": 0.51, "RPBE": 0.68, "range": "0.32 eV, 67% of their mean size (0.15 eV without RPBE)", "signs": "agree"}, "rates": {"about": "By transition-state theory, at kT/h over the highest in free energy of the top and the two sides, with no tunnelling, diffusion or count of equivalent paths. Where two fragments meet, a constant is per site, and is to be multiplied by both coverages. The adsorbate's atoms vibrate harmonically on a rigid slab, with imaginary modes and those under 50 cm⁻¹ raised to that, which understates the entropy of what is loosely bound.", "°C": [200, 300, 400], "forward": {"rev-vdW-DF2_zero_point_change_to_the_top_eV": -0.15, "rev-vdW-DF2_prefactor_over_the_top_at_300_°C_per_s": "2.8e+12", "log10_rate_constant_per_s": {"rev-vdW-DF2": [-0.5, 1.8, 3.4], "r²SCAN+rVV10": [-2.0, 0.6, 2.4], "optB88-vdW": [-1.1, 1.3, 3.0], "RPBE": [-2.9, -0.1, 1.8], "range": [2.4, 1.9, 1.6], "range_without_RPBE": [1.5, 1.2, 1.0]}}, "backward": {"rev-vdW-DF2_zero_point_change_to_the_top_eV": -0.09, "rev-vdW-DF2_prefactor_over_the_top_at_300_°C_per_s": "1.2e+13", "log10_rate_constant_per_s": {"rev-vdW-DF2": [3.3, 5.0, 6.3], "r²SCAN+rVV10": [1.8, 3.8, 5.2], "optB88-vdW": [4.3, 5.8, 7.0], "RPBE": [4.3, 5.9, 7.0], "range": [2.5, 2.1, 1.8], "range_without_RPBE": [2.5, 2.0, 1.8]}}}, "in_rev-vdW-DF2": {"apart": {"C2H5*": "C to 2 Mo; C to 1 Mo; H to 1 Mo", "O*": "O to 3 Mo", "C2H4*": "C to 3 Mo (×2); H to 1 Mo (×3)", "OH*": "O to 2 Mo"}, "along_the_path": {"before": {"eV_against_the_top_on_the_structures_mesh": -1.19, "parting_C4–H5_Å": 1.17, "forming_H5–O8_Å": 2.72, "bonded": "C to 2 Mo; C to 1 Mo; H to 1 Mo; O to 3 Mo"}, "top": {"eV_against_the_top_on_the_structures_mesh": 0.0, "parting_C4–H5_Å": 1.58, "forming_H5–O8_Å": 1.23, "bonded": "C to 2 Mo; C to 1 Mo; O to 3 Mo"}, "after": {"eV_against_the_top_on_the_structures_mesh": -0.34, "parting_C4–H5_Å": 2.86, "forming_H5–O8_Å": 0.97, "bonded": "C to 2 Mo; C to 1 Mo; O to 3 Mo"}}, "at_the_top": {"bonds_to_the_slab_Å": {"C1–Mo(s)": [2.21, 2.4], "C4–Mo(s)": [2.31], "O8–Mo(s)": [2.1, 2.15, 2.18]}, "own_bonds_Å": {"C1–H2": 1.1, "C1–H3": 1.12, "C1–C4": 1.51, "C4–H6": 1.1, "C4–H7": 1.1, "H5–O8": 1.23}, "bader_charge_e": -1.4, "bader_charges_e": {"C1": -0.4, "H2": 0.03, "H3": -0.01, "C4": -0.34, "H5": 0.43, "H6": 0.01, "H7": 0.03, "O8": -1.15}, "work_function_eV": {"clean": 4.45, "with_it": 4.23}, "d_band_centre_of_the_bonded_atoms_when_clean_eV": -0.19, "largest_move_of_a_slab_atom_Å": 0.18, "wavenumbers_cm-1": "1382i 127 150 208 321 351 368 437 496 559 601 747 895 995 1035 1068 1191 1235 1342 1381 2722 2944 2987 3016", "structure_Å": "C1 0.00 0.00 1.88; H2 -0.60 -0.57 2.61; H3 1.08 -0.30 1.98; C4 -0.18 1.50 1.96; H5 -0.38 2.66 0.90; H6 -0.87 1.82 2.75; H7 0.78 2.02 2.05; O8 -0.13 3.71 0.33; Mo(s) -1.16 0.57 0.09; Mo(s) 0.72 -1.39 0.06; Mo(s) -1.26 3.12 -1.44; Mo(s) 1.69 3.64 -0.70; Mo(s) -0.28 5.62 -0.65"}}, "run_times": ["a search for a fragment's poses with the learned potential PET-MAD (73 atoms): 126 s on 16 vCPUs (AMD EPYC).", "a search for a step's saddles with the learned potential PET-MAD (74 atoms): 1,662 s on 16 vCPUs (AMD EPYC).", "rev-vdW-DF2 search for a saddle and its ends in our DFT code, with the learned potential PET-MAD choosing the steps, 2 runs (74 atoms): 1,183 to 3,818 s each on 16 vCPUs (Intel Xeon).", "rev-vdW-DF2 relaxation of a slab in our DFT code (66 atoms): 29 s on 16 vCPUs (AMD EPYC).", "rev-vdW-DF2 single point on a slab in our DFT code, with a search for lower electronic states, 3 runs (66 to 74 atoms): 16 to 300 s each on 16 vCPUs (AMD EPYC).", "r²SCAN+rVV10 single point on a slab in our DFT code, with a search for lower electronic states, 2 runs (66 to 74 atoms): 117 to 189 s each on 16 vCPUs (AMD EPYC).", "optB88-vdW single point on a slab in our DFT code, with a search for lower electronic states, 2 runs (66 to 74 atoms): 36 to 117 s each on 16 vCPUs (AMD EPYC, Intel Xeon).", "RPBE single point on a slab in our DFT code, with a search for lower electronic states, 2 runs (66 to 74 atoms): 34 to 99 s each on 16 vCPUs (AMD EPYC, Intel Xeon).", "searches for saddles and their ends with a learned potential, and not DFT (74 atoms): 30 s on one shared H100.", "rev-vdW-DF2 force constants of an adsorbate by finite differences in our DFT code, 2 runs (74 atoms): 440 to 482 s each on 16 vCPUs (AMD EPYC)."]}